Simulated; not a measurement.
{"film": "Co", "face": "Co(0001)", "precursor": "Co(acac)2", "co_reactants": ["CH3OH"], "abbreviations": {"Hacac": "acetylacetone (enol), C5H8O2", "acac": "acetylacetonate, C5H7O2"}, "about": "A calculated cycle of thermal atomic layer deposition (ALD), in growth on one face of the film itself, so it says nothing of nucleation on another material. Its values are calculated, and use a measurement only where they say so. The precursor and the process may never have been tried, and volatility wasn't calculated. * marks an adsorbed species, (g) a gas and (s) a solid. Formulas show which atoms are joined, and no multiple bonds.", "caveat": "In rev-vdW-DF2's tests of this slab with Cl, CO and an adatom, a finer k-mesh than the energies' moved an energy of adsorption by up to 0.02 eV (1.2%), a wider cell (where the site was the same) by 0.01 eV (0.7%), and more held layers by 0.02 eV (0.9%), where the percentages are of those energies' mean size. r²SCAN+rVV10 makes the clean slab a stronger magnet than rev-vdW-DF2 does (1.80 μB an atom against 1.67), and can stand apart on it: counted from CH₄ and H₂, it puts a C atom 0.67 eV higher, against at most 0.13 on the pure metals without spin.", "series": ["Thermal ALD on Co(0001) with CH3OH, in which the metal's precursor changes", "Thermal ALD on Co(0001) from Co(acac)2, in which the co-reactant changes", "Thermal ALD from Co(acac)2 and CH3OH, in which the film or its face changes"], "conditions": "Co(acac)2 at 10 Pa for 2 s, then CH3OH at 100 Pa for 10 s, each followed by 5 s in vacuum.", "method": {"slab": "The slab was cut from the crystal at rev-vdW-DF2's lattice (a = 2.478, c = 4.003 Å), and is 6.0 Å thick, with its lowest 50% of atoms held. It's a magnet in rev-vdW-DF2, with up to 1.7 μB on an atom, and the learned potentials that proposed its structures take no spin.", "dft": "Plane-wave PAW DFT in our DFT code. Each adsorbed fragment and each step was calculated alone on a slab about 11 to 14 Å wide. Learned potentials proposed poses and paths, and rev-vdW-DF2 gave the structures and the adsorbates' harmonic vibrations. r²SCAN+rVV10, optB88-vdW and RPBE are single points on those. optB88-vdW is close kin to rev-vdW-DF2, so their agreement shows little. RPBE has no dispersion, and can leave a molecule unbound on those structures, which acts as a false barrier to its landing, so its kinetics means little for bulky precursors.", "network": "The steps were listed by rule: the loss of each ligand, the scissions of small fragments, chosen transfers of H and of ligands, and the ways to volatile products. A step outside that list may be faster. A metal complex or silane that any of our cycles doses is taken only in the pose in which it lands, even where a step makes it on the face. Some have a form that is lower by 0.2 to about 2 eV, so such a step can be far too slow. A larger ligand breaks down only by the one or two routes that a rough search with the learned potential PET-MAD found easiest, and takes H in one order. That choice matters: for one Ru precursor, adding other cycles' carbon fragments cut the growth 7 to 600 times, and the precursor's own deposition thousands of times.", "rates": "Harmonic transition-state theory, on the adsorbates' own modes less a saddle's lowest, with those under 50 cm⁻¹ raised to that, and ideal gases with their full entropy. There's no tunnelling, and equivalent paths count once. Diffusion and a molecule's landing in its adsorbed state are assumed to have no barrier. An atom joins or leaves a solid, with no barrier, as a bare adatom. On a flat face a lone one usually lies well above the solid, so the last ligand may leave more easily at a real step or island. A metal atom can also do so with one of the face's O, as at a kink, and in a further run with one halogen. Either can give etching, which may or may not be real. Where DFT's layers of a compound film's own elements, or of Al or Zn, gather into islands, atoms also pass straight between those and the solids, which can speed etching as well as growth, though a step's values are a lone adatom's. Other atoms first have to leave theirs.", "simulation": "Our own mean-field rate equations, with 15 sites a nm² and nothing fitted to measurements, ran from the clean face for up to 100 cycles. Residues can go on building up for thousands, so even a growth that isn't marked as still changing may later fall, or stop. By-products never return, one with a metal, Si or B but no C or H leaves no faster than its vapour pressure in that functional allows (where it isn't also a reactant, and the calculated solids and 100 Pa of O2 can make it up; RPBE's is often many powers of ten above the others', and can give false etching), and the face keeps its structure. In a cycle, residues stay on top and block the face, and a solid that their chemical potentials favour is only noted. The precursor was also run by itself, on the steps that all its cycles on this face share, and once more with its metal's carbides, nitrides, oxides and phosphides free to grow and one atomic layer of the film within reach. Any carbon of its own can also become graphite, with no barrier, in a third such run, and in no other. In those three its own O, and its N except on a nitride, are crowded as its other fragments are. No other solid has a surface of its own, so the model can miss the growth of an oxide that ends a real window. The cycles ended sooner only where they repeated exactly, or were very slow to integrate. Any others are marked as still changing if their deposit varied by over 5% plus 0.005 atoms a nm² in the last 30, unless they swing. A swing's mean can depend on the time steps. Bare foreign adatoms that are under 1e-20 a site name no solid, unless the face also holds islands of them, or bare carbon chains.", "crowding": "A fragment's binding weakens as in DFT's layers of it, or of one with the same two or more atoms other than H, and steeply beyond the densest, which a small cell can make too sharp for a large ligand. Any other, and NH3, is raised by the layer's spreading pressure times its van der Waals footprint, and if it's volatile by at most its binding. Any attraction in DFT's layers is left out, unless single atoms gather into islands. A gas with a calculated vapour pressure counts as volatile above 1e-4 Pa, a sharp switch that can itself start or stop the growth. Only this cycle's own layers lend their curves, so another cycle on this face may crowd the same fragment differently. A molecule that may lie on top of the layer takes almost no room, so one that evaporates slowly can pile up past a layer. A metal complex's saddle is raised as its reactants are, and any other by the mean of its two sides. There are no hydrogen bonds between unlike species, so NH3 and H2O are hindered too much. In 5678 of our rev-vdW-DF2 calculations of a fragment or a saddle in a layer of another, made after this rule was chosen, the mean rise was 0.52 eV, and 0.80 eV by this rule, whose mean error was 0.50 eV (77% of the rises' mean size). 40% of those layers were of O, CO, Cl or F, and 75% on pure metals. A full layer can jam, since a step's products need their whole size in it, which can give a false lack of growth. Growth can be very sensitive to those sizes: making one residue 7% smaller cut one cycle's a hundredfold, and giving fragments that differ only in H their own sizes, in place of one, moved some onsets by over 200 K, in several functionals alike. The model also assumes that H crowds only H, that bare metal atoms crowd only each other, that a co-reactant's own O, N, halogen, Si, B, Al or Zn species crowd only each other (but for O beside a halide or oxide precursor), and that all the rest crowd each other. In DFT's layers those groups do crowd each other. The assumption stands in for a real layer's defects and for reactions on top of it, so the groups' amounts can add up to more than a real face holds. One further run has a single group. Where a layer was calculated in two cells, and its lone fragment binds more strongly in the wider one than in the narrower, that gain is left out, as is any smaller repulsion."}, "checks_against_measurements": ["This model missed our pass mark against published processes (70% of each outcome right, and temperatures within 50 K, better than guessing their median and 75% in order). So did an earlier version, whose cases guided its changes. It ran at its own doses, on flat faces, and is fitted to no case, but wasn't built blind to any. Growth counted, self-limited or not, at any temperature that the paper tried, unless one foreign solid stayed favoured. The figures are rev-vdW-DF2's. Its new cases are too few for a pass. Of 6 processes that grew the metal, it grew it in 3, but all of those are just old cases with one more dose. In 6 that grew an oxide or a nitride, it grew no metal, but nothing else either. For 7 precursors, its temperatures of decomposition were a mean 219 K from the published ones (42% of the absolute temperature; +162 K with its sign), or 120 K (23%; +40 K) if their carbon can become graphite, against 85 K for guessing their median. Many of the published ones are only upper bounds, and one is disputed. On the old cases, which are no test of the changes, it grew the metal in 19 of the 24 that did (RPBE in 4, and rev-vdW-DF2 in 2 if every adsorbate crowds every other), and wrongly in 3 of the 11 that didn't. It was off by 78 K (16%; +58 K) in 18 lowest reported temperatures of growth, against 47 K for guessing, and by 267 K (50%; +255 K) in 8 of decomposition, or 126 K (24%; +37 K) with graphite, against 86 K. Temperatures outside 50 to 650 °C count as those ends, and without graphite 9 of the 15 precursors didn't decompose below 650 °C. Most of the processes that grew the metal burn the ligands of Ru, Rh or Ir, and none confirms the model's growth from a chloride, or of a silicide or an aluminide.", "The model also missed our pass mark on published processes for Co, Cu, Ni, Pt, W and four nitrides, with no silicide or aluminide among them. They were listed beforehand, but the model was then changed after runs on closely related cycles, and a few weren't calculated. In rev-vdW-DF2 it grew the metal in 13 of 15 that did (7 if every adsorbate crowds every other, and 4 in RPBE), though two of those were only a Cu precursor's own decomposition. The count stayed at 13 until more of nitrogen's steps were added, which made it 14, but that came after these results had been seen, so the gain is no test. It grew the metal in just 2 of 12 more that had been set aside as poorer tests. It grew a conducting nitride in 2 of 10 that did, and only from 450 °C. Of 28 that gave an oxide, another nitride or nothing, it wrongly grew the conductor in 11 (4 with that crowding), and nothing in 14. With O₂ or O₃ as the only co-reactant, all 12 processes of Co, Cu, Ni and W really gave oxides, but it gave the metal in 7. It was off by a mean 122 K (23% of the absolute temperature; +89 K with its sign) in 11 lowest reported temperatures of growth, most of all on the nitrides, against 79 K for guessing their median. In 11 temperatures of decomposition, many only bounds and none on Cu or Ni, it was off by 264 K (51%; +264 K), or 135 K (26%; +84 K) with graphite, against 66 K. Those figures count as 650 °C the 2 that didn't grow below that, and the 7 that didn't decompose (1 with graphite).", "Against the tabulated enthalpies of 26 whole reactions of 12 precursors (halides, carbonyls and RuO₄), for each molecule of precursor, the mean absolute error was 1.57 eV (47% of the mean size) in rev-vdW-DF2, 1.59 (47%) in r²SCAN+rVV10, 1.94 (57%) in optB88-vdW and 1.76 (52%) in RPBE. Every one was too far uphill in every method, so the methods' spread doesn't show this error. VASP repeated three of them in all but RPBE, and was a further 0.05 to 0.36 eV uphill (2% to 13% of the error). In rev-vdW-DF2, 93 differences between them of over 0.3 eV (5.1 on average) were 15% off, and 95% had the right sign. So rev-vdW-DF2 missed our pass mark (0.5 eV and 15%). For 3 that burn two precursors' ligands, the mean absolute error was 5.53 eV (8.9% of the mean size) in rev-vdW-DF2, 4.46 (7.1%) in r²SCAN+rVV10, 5.67 (9.1%) in optB88-vdW and 4.88 (7.8%) in RPBE. So rev-vdW-DF2 missed our pass mark (the same).", "Against 15 barriers of small molecules on Ru, Rh, Ir and NiAl, derived from measurements (three are those of functionals that match molecular beams, one of them RPBE), the mean absolute error was 0.41 eV (46% of the mean size) in rev-vdW-DF2, 0.50 (55%) in r²SCAN+rVV10, 0.35 (39%) in optB88-vdW and 0.16 (18%) in RPBE. On average rev-vdW-DF2 put the 7 from the gas 0.56 eV (77%) too low, the 5 splittings on the surface 0.29 eV (31%) too low and the 3 recombinations 0.28 eV (22%) too high. In rev-vdW-DF2, 29 differences between them of over 0.2 eV (0.87 on average) were 58% off, and 86% had the right sign. So rev-vdW-DF2 missed our pass mark (0.2 eV and 25%, with differences under 50% off and 85% right in sign). RPBE met it. Trends between faces are barely tested. No measured case had a halogen, a precursor or a large ligand, or was on Mo or a silicide.", "Against 9 binding energies of H, O and small molecules on Ru, Rh and Ir, derived from measurements, the mean absolute error was 0.33 eV (29% of the mean size) in rev-vdW-DF2, 0.49 (43%) in r²SCAN+rVV10, 0.33 (29%) in optB88-vdW and 0.29 (25%) in RPBE. In rev-vdW-DF2, all of them were too strong. RPBE's error is mostly that of NH₃ and two alkanes, which it binds too weakly or not at all. In rev-vdW-DF2, 7 differences between them of over 0.2 eV (0.61 on average) were 25% off, and 100% had the right sign. So rev-vdW-DF2 missed our pass mark (0.2 eV and 25%, with differences under 50% off and 85% right in sign). Trends between faces are barely tested. No measured case had a halogen, a precursor or a large ligand, or was on Mo or a compound."], "this_network": {"fragments": 59, "steps": {"with a saddle": 79, "with no saddle on their lowest proposed path": 3, "with an estimated top": 4}, "layers": 11}, "how_steps_are_given": "Each functional's list is the reaction energy and the barrier (electronic, in eV), and log10 of the rate constant per second at 200, 300 and 400 °C. All are for the bare face, and count from reactants that lie apart, so crowding changes them. A rate is the constant times each reactant's coverage, and a landing's is for one site at its dose's pressure. The bonds and the prefactor are rev-vdW-DF2's, and the prefactor goes with the electronic barrier at 300 °C. The lists of fastest steps rank only scissions, chosen transfers and desorption, and not additions or most other reverse steps, which may be faster.", "cycle": {"simulation": "rev-vdW-DF2's at 400 °C", "outcome": "no growth of Co, with solid C favoured", "route": "A closed route for one unit of film, which doesn't run at any useful rate. It's pieced together from the commonest steps in any of that simulation's cycles, with a preference for taking up a co-reactant and for ordinary by-products.", "net": {"reaction": "Co(acac)2(g) + CH3OH(g) → Co(s) + 4 C2H4(g) + 2 CO2(g) + HCHO(g)", "electronic energy, and free energy at 200, 300 and 400 °C with each gas at 1 bar, in eV": {"rev-vdW-DF2": [3.17, -0.95, -1.71, -2.47], "r²SCAN+rVV10": [4.07, -0.04, -0.81, -1.56], "optB88-vdW": [3.16, -0.95, -1.72, -2.48], "RPBE": [1.77, -2.35, -3.11, -3.87]}, "agreement": "The functionals agree on the sign at 300 °C, where they differ by up to 2.30 eV, or 125% of its mean size.", "by_other_methods": {"about": "Enthalpy at 298 K, partly from measurement. The gases and the solid's free atoms are in each method, in Gaussians, with rev-vdW-DF2's vibrations. The atoms condense by their elements' measured enthalpies of sublimation (CRC Handbook, 2000), and a compound forms from its elements in rev-vdW-DF2. It has no spin–orbit coupling, whose lowering of a heavy atom would put deposition further downhill. No rate or simulation uses it. Against the tabulated enthalpies of 12 reductions of gaseous halides and oxides by H₂, the mean absolute error was 0.46 eV (20% of the mean size) in ωB97M-V, 0.55 (23%) in ωB97M(2) and 0.35 (15%) in CCSD(T). So ωB97M-V missed our pass mark (0.5 eV and 15%). On the 26 reactions by which the slabs' methods were checked, the mean absolute error was 0.72 eV (21% of the mean size) in ωB97M-V, 0.85 (25%) in ωB97M(2) and 0.32 (9.4%) in CCSD(T). On the 3 that burn ligands, the mean absolute error was 1.68 eV (2.7% of the mean size) in ωB97M-V, 1.68 (2.7%) in ωB97M(2) and 0.32 (2.1%) in CCSD(T) (on the 1 that gave a value). No scored case had Rh or Ir. The double hybrid ωB97M(2) can break down on Ni and Co complexes: it gives 4.0 eV for Ni(CO)4 → Ni + 4 CO, over twice CCSD(T)'s 1.9. No scored case had Co.", "enthalpy_at_25_°C_eV": {"ωB97M-V": 2.97, "ωB97M(2)": 3.03}}}, "doses": [{"dose": "Co(acac)2", "sum": "Co(acac)2(g) + 2 CHCC* → Co(s) + 4 C2H4(g) + 2 CO2(g) + 6 C*", "steps": [{"step": "Co(acac)2(g) → Co(acac)2*", "rev-vdW-DF2": [-2.58, 0.0, 3.7, 3.7, 3.6], "r²SCAN+rVV10": [-2.63, 0.0, 3.7, 3.7, 3.6], "optB88-vdW": [-2.51, 0.0, 3.7, 3.7, 3.6], "RPBE": [1.26, 1.26, -17.5, -15.1, -13.5]}, {"step": "Co(acac)2* → Co(CH3C(O)CHC(CH2)O)(acac)* + H*", "rev-vdW-DF2": [-0.37, 0.32, 10.5, 10.9, 11.2], "r²SCAN+rVV10": [-0.37, 0.38, 9.9, 10.4, 10.7], "optB88-vdW": [-0.29, 0.43, 9.4, 10.0, 10.4], "RPBE": [-0.11, 0.6, 7.6, 8.5, 9.1], "bonds_at_the_saddle": "C–H 1.46 Å", "log10_prefactor": 13.7}, {"step": "Co(CH3C(O)CHC(CH2)O)(acac)* → Co(acac)* + CH3C(O)CHC(CH2)O*", "note": "Its lowest proposed path only rose, with no saddle, so the barrier is a lower bound for that path.", "rev-vdW-DF2": [0.42, 0.75, 6.0, 7.2, 8.1], "r²SCAN+rVV10": [0.27, 0.29, 10.9, 11.3, 11.6], "optB88-vdW": [0.57, 0.84, 5.0, 6.5, 7.5], "RPBE": [0.26, 0.73, 6.1, 7.4, 8.2], "log10_prefactor": 13.8}, {"step": "Co(acac)* → Co(CH3C(O)CHC(CH2)O)* + H*", "rev-vdW-DF2": [-0.4, 0.44, 9.1, 9.8, 10.3], "r²SCAN+rVV10": [-0.47, 0.38, 9.8, 10.4, 10.8], "optB88-vdW": [-0.26, 0.45, 9.0, 9.7, 10.2], "RPBE": [-0.11, 0.32, 10.4, 10.9, 11.2], "bonds_at_the_saddle": "C–H 1.44 Å", "log10_prefactor": 13.7}, {"step": "Co(CH3C(O)CHC(CH2)O)* → Co* + CH3C(O)CHC(CH2)O*", "rev-vdW-DF2": [0.38, 0.68, 4.9, 6.2, 7.1], "r²SCAN+rVV10": [0.38, 0.38, 8.3, 9.0, 9.5], "optB88-vdW": [0.34, 0.62, 5.5, 6.7, 7.5], "RPBE": [0.35, 0.68, 4.8, 6.1, 7.0], "bonds_at_the_saddle": "Co–O 2.65 Å", "log10_prefactor": 12.1}, {"step": "CH3C(O)CHC(CH2)O* → CH2C(O)CHC(CH2)O* + H*", "times": "2", "rev-vdW-DF2": [-0.13, 0.78, 6.0, 7.2, 8.1], "r²SCAN+rVV10": [-0.29, 0.96, 4.1, 5.7, 6.8], "optB88-vdW": [-0.01, 0.84, 5.4, 6.7, 7.7], "RPBE": [0.14, 0.9, 4.7, 6.2, 7.2], "bonds_at_the_saddle": "C–H 1.51 Å", "log10_prefactor": 14.1}, {"step": "CH2C(O)CHC(CH2)O* → CH2C(O)CHC(CH)O* + H*", "times": "2", "rev-vdW-DF2": [0.21, 0.79, 6.2, 7.5, 8.4], "r²SCAN+rVV10": [0.13, 0.98, 4.2, 5.8, 7.0], "optB88-vdW": [0.27, 0.86, 5.5, 6.9, 7.8], "RPBE": [0.32, 0.91, 4.9, 6.4, 7.5], "bonds_at_the_saddle": "C–H 1.76 Å", "log10_prefactor": 14.5}, {"step": "CH2C(O)CHC(CH)O* → CH2C(O)CHC(C)O* + H*", "times": "2", "rev-vdW-DF2": [0.07, 0.61, 7.7, 8.7, 9.4], "r²SCAN+rVV10": [0.25, 0.79, 5.8, 7.1, 8.0], "optB88-vdW": [0.12, 0.66, 7.1, 8.2, 9.0], "RPBE": [0.15, 0.7, 6.7, 7.8, 8.7], "bonds_at_the_saddle": "C–H 1.65 Å", "log10_prefactor": 14.0}, {"step": "CH2C(O)CHC(C)O* → CH2C(O)CHCC* + O*", "times": "2", "rev-vdW-DF2": [-0.54, 0.99, 3.2, 5.0, 6.3], "r²SCAN+rVV10": [-0.34, 0.92, 4.0, 5.7, 6.8], "optB88-vdW": [-0.6, 0.98, 3.4, 5.2, 6.4], "RPBE": [-0.66, 1.08, 2.3, 4.3, 5.6], "bonds_at_the_saddle": "C–O 1.89 Å", "log10_prefactor": 13.8}, {"step": "CH2C(O)CHCC* → CCCHCO* + CH2*", "times": "2", "rev-vdW-DF2": [0.35, 0.65, 7.2, 8.3, 9.0], "r²SCAN+rVV10": [0.61, 0.66, 7.1, 8.2, 9.0], "optB88-vdW": [0.42, 0.73, 6.3, 7.5, 8.4], "RPBE": [0.44, 0.76, 6.0, 7.3, 8.2], "bonds_at_the_saddle": "C–C 1.97 Å", "log10_prefactor": 14.0}, {"step": "CCCHCO* → CHCC* + CO*", "times": "2", "rev-vdW-DF2": [-0.33, 0.53, 8.2, 9.2, 9.9], "r²SCAN+rVV10": [-0.25, 0.49, 8.7, 9.6, 10.2], "optB88-vdW": [-0.3, 0.53, 8.2, 9.2, 9.9], "RPBE": [-0.38, 0.32, 10.5, 11.0, 11.4], "bonds_at_the_saddle": "C–C 1.68 Å", "log10_prefactor": 13.9}, {"step": "CHCC* → C2* + CH*", "times": "4", "rev-vdW-DF2": [0.15, 1.06, 1.6, 3.6, 4.9], "r²SCAN+rVV10": [0.31, 1.14, 0.8, 2.8, 4.3], "optB88-vdW": [0.1, 1.03, 1.9, 3.8, 5.1], "RPBE": [0.17, 1.09, 1.3, 3.3, 4.7], "bonds_at_the_saddle": "C–C 2.19 Å", "log10_prefactor": 12.9}, {"step": "CO* + O* → CO2*", "times": "2", "rev-vdW-DF2": [1.2, 1.43, -2.2, 0.5, 2.4], "r²SCAN+rVV10": [1.07, 1.16, 0.7, 2.8, 4.4], "optB88-vdW": [1.15, 1.41, -2.0, 0.6, 2.5], "RPBE": [0.49, 1.3, -0.8, 1.6, 3.3], "bonds_at_the_saddle": "O–C 1.59 Å", "log10_prefactor": 13.0}, {"step": "CO2* → CO2(g)", "times": "2", "rev-vdW-DF2": [0.16, 0.16, 12.5, 12.6, 12.7], "r²SCAN+rVV10": [0.23, 0.23, 11.7, 12.0, 12.1], "optB88-vdW": [0.21, 0.21, 11.9, 12.1, 12.3], "RPBE": [-0.07, 0.0, 13.0, 13.1, 13.1], "log10_prefactor": 14.0}, {"step": "CH2* → CH* + H*", "times": "2", "rev-vdW-DF2": [-0.38, 0.19, 11.6, 11.9, 12.1], "r²SCAN+rVV10": [-0.24, 0.37, 9.7, 10.3, 10.7], "optB88-vdW": [-0.37, 0.22, 11.3, 11.6, 11.8], "RPBE": [-0.31, 0.25, 11.0, 11.4, 11.6], "bonds_at_the_saddle": "C–H 1.58 Å", "log10_prefactor": 13.5}, {"step": "CH* → C* + H*", "times": "6", "rev-vdW-DF2": [0.28, 1.03, 3.3, 5.1, 6.3], "r²SCAN+rVV10": [0.4, 1.22, 1.3, 3.4, 4.9], "optB88-vdW": [0.33, 1.09, 2.7, 4.5, 5.9], "RPBE": [0.44, 1.2, 1.6, 3.6, 5.1], "bonds_at_the_saddle": "C–H 1.66 Å", "log10_prefactor": 14.2}, {"step": "C2* + H* → CHC*", "times": "4", "rev-vdW-DF2": [-0.48, 0.74, 5.9, 7.3, 8.3], "r²SCAN+rVV10": [-0.34, 0.94, 3.8, 5.6, 6.8], "optB88-vdW": [-0.49, 0.76, 5.7, 7.1, 8.1], "RPBE": [-0.53, 0.78, 5.5, 7.0, 8.0], "bonds_at_the_saddle": "C–H 1.69 Å", "log10_prefactor": 13.9}, {"step": "CHC* + H* → C2H2*", "times": "4", "rev-vdW-DF2": [-0.25, 0.68, 6.4, 7.6, 8.5], "r²SCAN+rVV10": [-0.32, 0.85, 4.6, 6.2, 7.3], "optB88-vdW": [-0.28, 0.7, 6.2, 7.5, 8.4], "RPBE": [-0.34, 0.73, 5.9, 7.2, 8.2], "bonds_at_the_saddle": "C–H 1.68 Å", "log10_prefactor": 13.6}, {"step": "C2H2* + H* → CH2CH*", "times": "4", "rev-vdW-DF2": [0.77, 0.94, 2.6, 4.4, 5.7], "r²SCAN+rVV10": [0.94, 0.98, 2.2, 4.1, 5.4], "optB88-vdW": [0.68, 0.93, 2.7, 4.5, 5.8], "RPBE": [0.64, 0.89, 3.1, 4.8, 6.0], "bonds_at_the_saddle": "C–H 1.22 Å", "log10_prefactor": 12.7}, {"step": "CH2CH* + H* → C2H4*", "times": "4", "rev-vdW-DF2": [-0.03, 0.49, 7.9, 8.9, 9.5], "r²SCAN+rVV10": [-0.16, 0.5, 7.9, 8.8, 9.5], "optB88-vdW": [-0.08, 0.53, 7.5, 8.5, 9.2], "RPBE": [-0.15, 0.53, 7.4, 8.5, 9.2], "bonds_at_the_saddle": "C–H 1.67 Å", "log10_prefactor": 13.2}, {"step": "C2H4* → C2H4(g)", "times": "4", "rev-vdW-DF2": [1.15, 1.15, 4.5, 6.6, 8.0], "r²SCAN+rVV10": [1.33, 1.33, 2.7, 5.1, 6.7], "optB88-vdW": [1.04, 1.04, 5.7, 7.6, 8.9], "RPBE": [0.28, 0.28, 13.0, 13.1, 13.1], "log10_prefactor": 16.7}, {"step": "Co* → Co(s)", "reaction_energy_eV": {"rev-vdW-DF2": -1.03, "r²SCAN+rVV10": -0.95, "optB88-vdW": -0.98, "RPBE": -0.94}}]}, {"dose": "CH3OH", "sum": "CH3OH(g) + 6 C* → HCHO(g) + 2 CHCC*", "steps": [{"step": "CH3OH(g) → CH3OH*", "rev-vdW-DF2": [-0.57, 0.0, 5.2, 5.1, 5.1], "r²SCAN+rVV10": [-0.7, 0.0, 5.2, 5.1, 5.1], "optB88-vdW": [-0.61, 0.0, 5.2, 5.1, 5.1], "RPBE": [0.0, 0.0, 1.6, 1.8, 2.0]}, {"step": "CH3OH* → CH3O* + H*", "rev-vdW-DF2": [-0.81, 0.79, 6.4, 7.6, 8.4], "r²SCAN+rVV10": [-1.05, 0.79, 6.4, 7.6, 8.4], "optB88-vdW": [-0.78, 0.85, 5.9, 7.1, 8.0], "RPBE": [-0.53, 0.97, 4.6, 6.1, 7.1], "bonds_at_the_saddle": "O–H 1.30 Å", "log10_prefactor": 14.6}, {"step": "CH3O* → HCHO* + H*", "rev-vdW-DF2": [0.34, 0.9, 4.8, 6.2, 7.2], "r²SCAN+rVV10": [0.46, 0.94, 4.4, 5.9, 6.9], "optB88-vdW": [0.48, 1.0, 3.7, 5.3, 6.5], "RPBE": [0.56, 1.06, 3.1, 4.8, 6.0], "bonds_at_the_saddle": "C–H 1.54 Å", "log10_prefactor": 14.1}, {"step": "HCHO* → HCHO(g)", "rev-vdW-DF2": [1.11, 1.11, 5.7, 7.7, 9.0], "r²SCAN+rVV10": [1.34, 1.34, 3.2, 5.6, 7.3], "optB88-vdW": [1.03, 1.03, 6.6, 8.4, 9.6], "RPBE": [0.25, 0.25, 13.0, 13.1, 13.1], "log10_prefactor": 17.4}, {"step": "C* + H* → CH*", "times": "2", "rev-vdW-DF2": [-0.28, 0.75, 5.6, 7.0, 8.0], "r²SCAN+rVV10": [-0.4, 0.82, 4.9, 6.4, 7.5], "optB88-vdW": [-0.33, 0.76, 5.5, 7.0, 8.0], "RPBE": [-0.44, 0.75, 5.6, 7.0, 8.0], "bonds_at_the_saddle": "C–H 1.66 Å", "log10_prefactor": 13.7}, {"step": "2 C* → C2*", "times": "2", "rev-vdW-DF2": [-0.29, 1.16, 1.1, 3.2, 4.8], "r²SCAN+rVV10": [-1.29, 0.87, 4.3, 5.9, 7.0], "optB88-vdW": [-0.31, 1.18, 0.9, 3.1, 4.6], "RPBE": [-0.58, 1.06, 2.2, 4.2, 5.5], "bonds_at_the_saddle": "C–C 1.90 Å", "log10_prefactor": 13.5}, {"step": "C2* + CH* → CHCC*", "times": "2", "rev-vdW-DF2": [-0.15, 0.91, 3.1, 4.8, 6.0], "r²SCAN+rVV10": [-0.31, 0.83, 3.9, 5.5, 6.6], "optB88-vdW": [-0.1, 0.93, 2.9, 4.6, 5.9], "RPBE": [-0.17, 0.92, 3.0, 4.7, 5.9], "bonds_at_the_saddle": "C–C 2.19 Å", "log10_prefactor": 12.8}]}]}, "competing_reactions": {"fastest_steps_of_each_reactant_and_ligand": {"Co(acac)2*": [{"step": "Co(acac)2* → Co(CH3C(O)CHC(CH2)O)(acac)* + H*", "values": "as above"}, {"step": "Co(acac)2* → Co(acac)* + acac*", "note": "Its top isn't a converged saddle, but is held where a learned potential's was.", "rev-vdW-DF2": [0.16, 0.1, 2.2, 3.7], "r²SCAN+rVV10": [-0.04, 0.97, 2.6, 4.3, 5.5], "optB88-vdW": [0.28, 1.38, -1.8, 0.7, 2.4], "RPBE": [0.0, 1.44, -2.4, 0.2, 2.0], "log10_prefactor": 12.8}, {"step": "Co(acac)2* + H* → Co(acac)* + Hacac*", "note": "Its top isn't a converged saddle, but is held where a learned potential's was.", "rev-vdW-DF2": [0.85, -3.3, -0.1, 2.2], "r²SCAN+rVV10": [0.94, 1.54, -2.3, 0.8, 2.9], "optB88-vdW": [0.96, 1.66, -3.6, -0.4, 1.9], "RPBE": [0.6, 1.37, -0.5, 2.2, 4.1], "log10_prefactor": 14.3}, {"step": "Co(acac)2* → Co(acac)2(g)", "rev-vdW-DF2": [2.58, 2.58, -6.7, -1.8, 1.6], "r²SCAN+rVV10": [2.63, 2.63, -7.2, -2.3, 1.2], "optB88-vdW": [2.51, 2.51, -6.0, -1.3, 2.0], "RPBE": [-1.26, 0.0, 13.0, 13.1, 13.1], "log10_prefactor": 20.8}], "CH3OH*": [{"step": "CH3OH* → CH3OH(g)", "rev-vdW-DF2": [0.57, 0.57, 10.5, 11.3, 11.9], "r²SCAN+rVV10": [0.7, 0.7, 9.1, 10.2, 10.9], "optB88-vdW": [0.61, 0.61, 10.0, 11.0, 11.6], "RPBE": [0.0, 0.0, 13.0, 13.1, 13.1], "log10_prefactor": 16.4}, {"step": "acac* + CH3OH* → Hacac* + CH3O*", "rev-vdW-DF2": [-0.11, 0.35, 8.9, 9.4, 9.7], "r²SCAN+rVV10": [-0.07, 0.48, 7.5, 8.3, 8.8], "optB88-vdW": [-0.1, 0.32, 9.2, 9.6, 10.0], "RPBE": [0.08, 0.65, 5.7, 6.8, 7.5], "bonds_at_the_saddle": "O–H 1.37 Å, O–H 1.09 Å", "log10_prefactor": 12.5}, {"step": "CH3OH* → CH3O* + H*", "values": "as above"}], "acac*": [{"step": "acac* + CH3OH* → Hacac* + CH3O*", "values": "as above"}, {"step": "acac* → CH3C(O)CHC(CH2)O* + H*", "rev-vdW-DF2": [-0.12, 0.85, 5.8, 7.1, 8.1], "r²SCAN+rVV10": [-0.06, 0.93, 4.9, 6.4, 7.5], "optB88-vdW": [0.0, 0.94, 4.8, 6.3, 7.4], "RPBE": [0.15, 1.02, 3.9, 5.6, 6.8], "bonds_at_the_saddle": "C–H 1.54 Å", "log10_prefactor": 14.6}]}, "the_precursor_alone": {"about": "One dose and purge of the precursor on the clean face at 400 °C, in rev-vdW-DF2's simulation.", "gases_given_off_less_taken_up_per_nm2": {"H2(g)": 16, "CO(g)": 9.0, "Co(acac)2(g)": -2.3, "CO2(g)": 0.14}, "left_on_each_nm2": {"C*": 14}, "one_of_its_routes": "Co(acac)2(g) → Co(s) + 4 CO(g) + 7 H2(g) + 6 C*", "steps": [{"step": "Co(acac)2(g) → Co(acac)2*", "values": "as above"}, {"step": "Co(acac)2* → Co(CH3C(O)CHC(CH2)O)(acac)* + H*", "values": "as above"}, {"step": "Co(CH3C(O)CHC(CH2)O)(acac)* → Co(acac)* + CH3C(O)CHC(CH2)O*", "values": "as above"}, {"step": "Co(acac)* → Co(CH3C(O)CHC(CH2)O)* + H*", "values": "as above"}, {"step": "Co(CH3C(O)CHC(CH2)O)* → Co* + CH3C(O)CHC(CH2)O*", "values": "as above"}, {"step": "CH3C(O)CHC(CH2)O* → CH2C(O)CHC(CH2)O* + H*", "times": "2", "values": "as above"}, {"step": "CH2C(O)CHC(CH2)O* → CH2C(O)CHC(CH)O* + H*", "times": "2", "values": "as above"}, {"step": "CH2C(O)CHC(CH)O* → CH2C(O)CHC(C)O* + H*", "times": "2", "values": "as above"}, {"step": "CH2C(O)CHC(C)O* → CC(O)CHCO* + CH2*", "times": "2", "rev-vdW-DF2": [0.73, 0.98, 3.9, 5.6, 6.8], "r²SCAN+rVV10": [1.36, 1.36, -0.2, 2.2, 3.9], "optB88-vdW": [0.77, 1.02, 3.5, 5.2, 6.5], "RPBE": [0.57, 1.0, 3.7, 5.4, 6.6], "bonds_at_the_saddle": "C–C 2.04 Å", "log10_prefactor": 14.2}, {"step": "CC(O)CHCO* → OCCHCO* + C*", "times": "2", "rev-vdW-DF2": [-0.1, 0.62, 6.8, 7.9, 8.6], "r²SCAN+rVV10": [0.21, 0.81, 4.8, 6.2, 7.2], "optB88-vdW": [-0.12, 0.62, 6.8, 7.9, 8.6], "RPBE": [0.04, 0.74, 5.5, 6.8, 7.7], "bonds_at_the_saddle": "C–C 1.92 Å", "log10_prefactor": 13.3}, {"step": "OCCHCO* → CHCO* + CO*", "times": "2", "rev-vdW-DF2": [-0.78, 0.45, 9.2, 10.0, 10.6], "r²SCAN+rVV10": [-0.72, 0.51, 8.6, 9.5, 10.1], "optB88-vdW": [-0.73, 0.47, 8.9, 9.8, 10.4], "RPBE": [-0.91, 0.27, 11.1, 11.5, 11.9], "bonds_at_the_saddle": "C–C 1.73 Å", "log10_prefactor": 13.9}, {"step": "CHCO* → CO* + CH*", "times": "2", "rev-vdW-DF2": [-0.47, 0.44, 8.9, 9.7, 10.2], "r²SCAN+rVV10": [-0.01, 0.66, 6.5, 7.7, 8.5], "optB88-vdW": [-0.53, 0.42, 9.1, 9.8, 10.3], "RPBE": [-0.51, 0.37, 9.6, 10.3, 10.7], "bonds_at_the_saddle": "C–C 1.76 Å", "log10_prefactor": 13.5}, {"step": "CO* → CO(g)", "times": "4", "rev-vdW-DF2": [1.79, 1.79, -2.8, 0.4, 2.6], "r²SCAN+rVV10": [1.69, 1.69, -1.8, 1.2, 3.3], "optB88-vdW": [1.71, 1.71, -2.0, 1.0, 3.2], "RPBE": [1.22, 1.22, 3.2, 5.3, 6.8], "log10_prefactor": 16.1}, {"step": "CH2* → CH* + H*", "times": "2", "values": "as above"}, {"step": "CH* → C* + H*", "times": "4", "values": "as above"}, {"step": "2 H* → H2*, with no saddle by assumption", "times": "7", "note": "Many starts of H2* fell apart as they relaxed on the learned potential PET-MAD, so the simulation lets it split and rejoin with no saddle, beside any path that has one. DFT didn't test that.", "reaction_energy_eV": {"rev-vdW-DF2": 0.81, "r²SCAN+rVV10": 0.94, "optB88-vdW": 0.78, "RPBE": 0.78}}, {"step": "H2* → H2(g)", "times": "7", "rev-vdW-DF2": [0.29, 0.29, 11.6, 12.0, 12.3], "r²SCAN+rVV10": [0.34, 0.34, 11.0, 11.6, 11.9], "optB88-vdW": [0.22, 0.22, 12.4, 12.7, 12.9], "RPBE": [0.02, 0.02, 13.0, 13.1, 13.1], "log10_prefactor": 14.6}, {"step": "Co* → Co(s)", "values": "as above"}]}, "by_thermodynamics": {"about": "Each reactant's most favourable overall reaction by itself or with the film, whatever its rate, among the calculated solids and this network's gases, by rev-vdW-DF2's free energy at 300 °C.", "Co(acac)2": {"reaction": "Co(acac)2(g) → Co(s) + 9/2 C(s) + 2 CO2(g) + 7/2 CH4(g)", "electronic energy, and free energy at 200, 300 and 400 °C with each gas at 1 bar, in eV": {"rev-vdW-DF2": [-2.98, -6.06, -6.64, -7.2], "r²SCAN+rVV10": [-2.51, -5.58, -6.16, -6.72], "optB88-vdW": [-2.88, -5.96, -6.53, -7.1], "RPBE": [-3.25, -6.33, -6.91, -7.47]}, "agreement": "The functionals agree on the sign at 300 °C, where they differ by up to 0.75 eV, or 11% of its mean size."}, "CH3OH": {"reaction": "CH3OH(g) → 1/4 CO2(g) + 3/4 CH4(g) + 1/2 H2O(g)", "electronic energy, and free energy at 200, 300 and 400 °C with each gas at 1 bar, in eV": {"rev-vdW-DF2": [-0.68, -0.99, -1.04, -1.09], "r²SCAN+rVV10": [-0.7, -1.01, -1.06, -1.11], "optB88-vdW": [-0.68, -0.99, -1.04, -1.1], "RPBE": [-0.78, -1.09, -1.15, -1.2]}, "agreement": "The functionals agree on the sign at 300 °C, where they differ by up to 0.11 eV, or 10% of its mean size."}}, "decomposition_in_the_gas": {"method": "Single points in Gaussian bases in our DFT code, on PBE0-D3(BJ) structures, for the single steps that a search with the learned potential OrbMol-v2 found likeliest. Saddles have transition-state theory's rates, and bonds that break without one a ceiling, from rejoining at every collision. The rates are for 10 Pa of the vapour in 100 Pa of N2, and are forward ones alone, so less is lost where the products rejoin. Surfaces, chains and routes of several steps aren't counted, and can be far faster. Against 5 measured rates of silanes' and aluminium alkyls' eliminations at high pressure, the rates were off by a mean factor of 18.1 in ωB97M-V, 19.8 in PBE0-D3(BJ) and 86.0 in r²SCAN-D4. As free-energy barriers, in ωB97M-V, 8 differences between them of over 0.2 eV (0.68 on average) were 29% off, and 100% had the right sign. So ωB97M-V missed our pass mark (tenfold, with differences under 50% off and 85% right in sign). No transition metal's rate was checked, nor the slowing at low pressure. These rates aren't in the simulation.", "Co(acac)2": {"fastest_at_400_°C": "Co(acac)2 → Co(acac)(CH3) + CH3C(O)CHCO", "log10 of a ceiling on the calculated channels' forward rate per second at 200, 300 and 400 °C": {"ωB97M-V": [-13.3, -8.4, -4.9], "PBE0-D3(BJ)": [-13.6, -8.6, -5.1], "r²SCAN-D4": [-11.6, -6.2, -3.0], "ωB97M(2)": [-12.9, -8.0, -4.6]}}, "CH3OH": {"fastest_at_400_°C": "CH3OH → CH3 + OH", "log10 of a ceiling on the calculated channels' forward rate per second at 200, 300 and 400 °C": {"ωB97M-V": [-27.2, -20.1, -15.0], "PBE0-D3(BJ)": [-26.3, -19.3, -14.4], "r²SCAN-D4": [-24.5, -17.9, -13.2], "ωB97M(2)": [-27.5, -20.3, -15.2], "CCSD(T)": [-26.8, -19.7, -14.8]}}}}, "simulated_growth": {"about": "Simulated every 25 °C. Growth is the metal's atoms a nm² in the last cycle, and counts from 0.15. It's unlimited, as in chemical vapour deposition, if it's over 30 or if a dose of the precursor by itself still deposits over a quarter as much after 200 to 1,900 s of it, on the shared steps, which lack any traps or routes that this cycle's add. That deposit may then still be changing, by tenfold or more. What one reactant deposits otherwise is named at about that share, and etching is a net loss of the metal. Such rates assume an endless supply of gas. Self-limited growth needn't be saturated, since the cycle may clear the residues that stop a reactant by itself. A window is where growth is self-limited, the metal's share of the deposit is within 9 at.% of the film's, the precursor doesn't go on depositing with its residues, and no foreign solid is named. One is named only if it's favoured at the end of every dose (in unlimited growth, of the precursor's), among the elements and the incomplete set of compounds, nearly all binary, that were calculated. The face also has to hold over one atom a nm² of each of its foreign elements, even if only in whole ligands, so a solid may be favoured within a window too. Of several, the one that gains most for each of its atoms is named, though another may be more stable. All four functionals put every checked deposition from a halide, a carbonyl or RuO4 too far uphill, by about half of its enthalpy's mean size, so a lack of growth, or etching, may be false even where they agree.", "doubt": "With no Hubbard U, rev-vdW-DF2 forms CoO from its elements with a static energy of -1.58 eV, 32% less in size than r²SCAN+rVV10's -2.33, so it may miss an oxide. The precursor's carbon has no sink in the model's main runs, so any that stays shuts the face, and limits the growth by assumption. A lack of deposition by the precursor alone, or a window's upper end, is therefore no sign that it's stable. In the other limit, if its carbon can also become graphite with no barrier, which may be too easy, the precursor alone first goes on depositing at 150 °C in rev-vdW-DF2. Only bare C atoms and chains become graphite, so any other fragments can jam the face, and delay that by over 100 K. Each functional takes free Co(acac)2 at its own lowest spin, with 1 unpaired electron in rev-vdW-DF2, but 3 in r²SCAN+rVV10. On the face they all began from rev-vdW-DF2's spin, so one that favours another may bind it too weakly, by up to several tenths of an eV. Near or below the simulated amounts of C*, DFT's layers rebuild the face or react, so their saturation is unsure, and a real face may go on reacting.", "rev-vdW-DF2": {"outcomes": {"50 to 650 °C": "no growth of Co, with solid C favoured"}, "°C": [100, 150, 200, 250, 300, 350, 400], "Co in a cycle": [0, 0, 0, 0, 0, 0, 0], "Co from the precursor alone, with no sink for its carbon": [0, 0, 0, 0, 0, 0, 0], "Co from the precursor alone, if its residues can form solids, and its carbon graphite, with no barrier": [0, 0.22, 7.0, 100, 940, 5800, 26000], "C left in broken ligands by its first dose": [12, 12, 14, 14, 14, 14, 14], "at_400_°C_where_the_cycles_give_no_growth": {"left_on_each_nm2": {"C*": 14}, "most_limiting_step": "None was found within a few cycles, but making C2H2* → C2H2(g) ten times faster both ways helps later. Over the last 20 of 200 more cycles the mean growth is 3.1e-05 with that haste, and 4e-06 without. No other step was followed so long."}}, "r²SCAN+rVV10": {"outcomes": {"50 to 650 °C": "no growth of Co, with solid C favoured"}, "°C": [100, 150, 200, 250, 300, 350, 400], "Co in a cycle": [0, 0, 0, 0, 0, 0, 0], "Co from the precursor alone, with no sink for its carbon": [0, 0, 0, 0, 0, 0, 0], "Co from the precursor alone, if its residues can form solids, and its carbon graphite, with no barrier": [0, 0.0071, 0.5, 5.6, 33, 21, 8.0], "C left in broken ligands by its first dose": [12, 12, 13, 12, 12, 11, 9.0], "at_400_°C_where_the_cycles_give_no_growth": {"left_on_each_nm2": {"C2*": 3.8, "CHCC*": 0.81, "C*": 0.64}, "most_limiting_step": "C2H2* → C2H2(g), in the dose and purge of CH3OH. Its barrier on the bare face is 3.12 eV. Made ten times faster both ways, it raises the growth a few cycles later from 0.00035 to 0.00073, the most of 2 tried that pile up no residue. Over the last 20 of 200 more cycles the mean growth is 0.0016 with that haste, and 0.00026 without."}}, "optB88-vdW": {"outcomes": {"50 to 650 °C": "no growth of Co, with solid C favoured"}, "°C": [100, 150, 200, 250, 300, 350, 400], "Co in a cycle": [0, 0, 0, 0, 0, 0, 0], "Co from the precursor alone, with no sink for its carbon": [0, 0, 0, 0, 0, 0, 0], "Co from the precursor alone, if its residues can form solids, and its carbon graphite, with no barrier": [0.017, 0.68, 18, 220, 1300, 1200, 58], "C left in broken ligands by its first dose": [11, 11, 14, 14, 13, 13, 14], "at_400_°C_where_the_cycles_give_no_growth": {"left_on_each_nm2": {"C*": 14, "C2*": 0.066}, "most_limiting_step": "C2H2* → C2H2(g), in the dose and purge of CH3OH. Its barrier on the bare face is 2.76 eV. Made ten times faster both ways, it raises the growth a few cycles later from 5.6e-05 to 0.00027, the most of 34 tried that pile up no residue. Over the last 20 of 200 more cycles the mean growth is 0.00043 with that haste, and 5.6e-05 without."}}, "RPBE": {"outcomes": {"50 to 650 °C": "no growth of Co"}, "°C": [100, 150, 200, 250, 300, 350, 400], "Co in a cycle": [0, 0, 0, 0, 0, 0, 0], "Co from the precursor alone, with no sink for its carbon": [0, 0, 0, 0, 0, 0, 0], "Co from the precursor alone, if its residues can form solids, and its carbon graphite, with no barrier": [0, 0, 0, 0, 0, 0, 0], "C left in broken ligands by its first dose": [0, 0, 0, 0, 0, 0, 0], "at_400_°C_where_the_cycles_give_no_growth": {"left_on_each_nm2": {}}}, "rev-vdW-DF2, if every adsorbate crowds every other": {"50 to 650 °C": "no growth of Co, with solid C favoured"}}, "one_simulated_cycle": {"about": "Cycle 100 of rev-vdW-DF2's simulation at 400 °C, on each nm². Only the largest amounts are given.", "doses": [{"dose": "Co(acac)2", "gases_given_off_less_taken_up": {}, "left_after_its_purge": {"C*": 14}}, {"dose": "CH3OH", "gases_given_off_less_taken_up": {"H2(g)": 0.087, "CH3OH(g)": -0.078, "HCHO(g)": 0.069, "CO(g)": 0.0091}, "left_after_its_purge": {"C*": 14}}]}, "simulated_window_up_to_400_°C": {"rev-vdW-DF2": "none", "r²SCAN+rVV10": "none", "optB88-vdW": "none", "RPBE": "none", "agreement": "No functional has one.", "rev-vdW-DF2, if every adsorbate crowds every other": "none"}}